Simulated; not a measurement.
{"formula": "C10H15N3O4", "space_group": "Pc", "property": "Bader charges", "method": {"name": "r²SCAN+rVV10, with Bader's analysis of the density", "program": "our DFT code", "known_error": "In our tests on over 100 crystals, our DFT code's and VASP's mean charges of an element differed by 0.01 e in the median, and by about 0.3 e at most, in perchlorates, where our DFT code's match a calculation with all the electrons."}, "notes": ["Sites are numbered by element in the order of the structure's list, and are given only where an element's atoms differ by 0.05 e or more.", "A Bader charge is not an oxidation state: in a salt it's usually smaller, and in an alloy it also counts how the atoms share the space.", "Our own script averages the atoms' charges, and gives any maximum of the density on a bond between two like atoms of a non-metal or metalloid to those atoms."], "caution": "The crystal's structure or ground state is in some doubt; see the notes after the results.", "structure": {"cell": {"a": 5.58, "b": 10.8, "c": 9.429, "beta": 102.55}, "sites": [["C", "2a", 0, 0.0105, 0], ["C", "2a", 0.0192, 0.3352, 0.7367], ["C", "2a", 0.0259, 0.1407, 0.991], ["C", "2a", 0.2082, 0.313, 0.8777], ["C", "2a", 0.4056, 0.351, 0.4532], ["C", "2a", 0.5479, 0.4167, 0.3563], ["C", "2a", 0.6977, 0.0391, 0.1429], ["C", "2a", 0.7164, 0.1679, 0.1331], ["C", "2a", 0.8369, 0.0391, 0.5735], ["C", "2a", 0.8758, 0.2181, 0.0566], ["H", "2a", 0.0759, 0.2864, 0.6481], ["H", "2a", 0.1101, 0.0487, 0.4463], ["H", "2a", 0.1585, 0.4892, 0.2027], ["H", "2a", 0.1806, 0.3752, 0.964], ["H", "2a", 0.208, 0.3545, 0.4094], ["H", "2a", 0.2845, 0.1242, 0.8702], ["H", "2a", 0.3937, 0.3292, 0.8617], ["H", "2a", 0.4499, 0.3899, 0.5626], ["H", "2a", 0.4602, 0.2535, 0.4599], ["H", "2a", 0.601, 0.2269, 0.1826], ["H", "2a", 0.8116, 0.1379, 0.5781], ["H", "2a", 0.8407, 0.2993, 0.7469], ["H", "2a", 0.8831, 0.3176, 0.0451], ["H", "2a", 0.8839, 0.4713, 0.5909], ["H", "2a", 0.896, 0.5109, 0.7697], ["O", "2a", 0.4178, 0.055, 0.2881], ["O", "2a", 0.4483, 0.4383, 0.2258], ["O", "2a", 0.5118, 0.1283, 0.7228], ["O", "2a", 0.7701, 0.4451, 0.4112], ["N", "2a", 0.1931, 0.1856, 0.9208], ["N", "2a", 0.5342, 0.0133, 0.7214], ["N", "2a", 0.988, 0.4676, 0.6973]], "relaxed_in": "r²SCAN+rVV10", "starting_structure": "a measured one from the Crystallography Open Database"}, "values": {"mean_charges_e": {"C": 0.32, "H": 0.18, "O": -0.92, "N": -0.75}, "charges_of_unlike_sites_e": {"C1": 0.0, "C2": 0.31, "C3": 0.53, "C4": 0.4, "C5": -0.07, "C6": 1.7, "C7": 0.31, "C8": 0.01, "C9": 0.01, "C10": -0.01, "H1": 0.05, "H2": 0.09, "H3": 0.52, "H4": 0.05, "H5": 0.03, "H6": 0.48, "H7": 0.06, "H8": 0.06, "H9": 0.07, "H10": 0.12, "H11": 0.09, "H12": 0.06, "H13": 0.05, "H14": 0.52, "H15": 0.52, "O1": -0.54, "O2": -1.29, "O3": -0.56, "O4": -1.29, "N1": -1.28, "N2": 0.24, "N3": -1.22}, "mean_basin_volumes_Å3": {"C": 9.3, "H": 5.3, "O": 16.9, "N": 11.0}}, "ground_state": {"method": "r²SCAN+rVV10", "program": "our DFT code", "energy_above_hull_meV_per_atom": 239, "magnetic_order": "none"}, "notes_on_the_results": {"notes": ["The remaining notes are on the crystal's structure and ground state.", "Its volume ends 7% smaller than in the measured structure from which it began. The calculation leaves out thermal and zero-point expansion.", "In our tests on crystals of molecules, so narrow a gap in r²SCAN+rVV10 was typically 25 to 40% narrower than HSE06's, which may itself be too narrow."]}, "run_times": {"this_property": ["Our DFT code, r²SCAN+rVV10 single point with Bader charges (64 atoms, 84 k-points): 43 s on 16 vCPUs (AMD EPYC)."]}}